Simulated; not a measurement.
{"formula": "RbTaBr6", "space_group": "F-43m", "property": "band gap", "method": {"name": "HSE06, without phonons or spin–orbit coupling, but for the values that name the coupling", "program": "dft", "known_error": "We have no test on such crystals, and in our tests on other compounds of early transition metals HSE06 was usually wider than the measured gap, mostly an edge of absorption, by 0.4 to 1.0 eV."}, "notes": ["The change that spin–orbit coupling makes to the gap is from HSE06 made self-consistent with it."], "values": {"band_gap_eV": 2.76, "gap_type": "indirect, but nearly direct", "valence_top_at": "Γ", "conduction_bottom_at": "X", "least_direct_gap_eV": 2.78, "least_direct_gap_at": "X", "band_gap_with_spin_orbit_eV": 2.6, "gap_type_with_spin_orbit": "direct, or nearly so", "least_direct_gap_with_spin_orbit_eV": 2.6}, "structure": {"cell": {"a": 10.421}, "sites": [["Rb", "4a", 0, 0, 0], ["Ta", "4c", 0.25, 0.25, 0.25], ["Br", "24g", 0.0084, 0.25, 0.25]], "relaxed_in": "r²SCAN+rVV10", "starting_structure": "a calculated one, made by putting other elements into a structure from the Materials Project or the Crystallography Open Database and relaxing it with the learned potential PET-OMat"}, "ground_state": {"method": "r²SCAN+rVV10", "program": "dft", "energy_above_hull_meV_per_atom": 27, "band_gap_eV": 2.06, "band_gap_with_spin_orbit_eV": 1.9, "magnetic_order": "none"}, "notes_on_the_results": {"notes": ["The remaining notes are on the crystal's structure and ground state.", "The crystal lies 27 meV per atom above another structure of this formula, one from OQMD in space group C2/c."]}, "run_times": {"this_property": ["HSE06 single point with band energies (8 atoms, 3×3×3 k-mesh, bands at 3 k-points): 9 s on 16 vCPUs (AMD EPYC).", "HSE06 single point (8 atoms, 16 k-points): 6 s on 16 vCPUs (AMD EPYC).", "HSE06+SOC single point (8 atoms, 16 k-points): 28 s on 16 vCPUs (AMD EPYC).", "Together these used 11 vCPU-minutes."]}}